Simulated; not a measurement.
{"formula": "AgZn3", "space_group": "Pmm2", "property": "optical response and colour of a metal", "method": {"name": "r²SCAN", "program": "dft", "known_error": "In our tests on 21 metals, its reflectance near 633 nm missed the measured one by 4 percentage points in the median, but by 19 to 28 in copper, TiN and AuAl₂, and in an earlier test by 38 in VN."}, "notes": ["The spectrum is that of independent particles, without local fields or spin–orbit coupling. The free electrons' damping isn't calculated, but taken as 0.1 eV. The transitions between bands are smeared by 0.1 eV, and their lifetimes, which would smooth peaks and dips, are left out.", "A reflectance is a flat surface's at normal incidence, and the colour is that of its mirror reflection in daylight. They and ε are means over polarisations. The film is free-standing and has that mean ε, and the sunlight is AM1.5G. The sphere is far smaller than the wavelength, and a value for a range is a mean over photon energy. The dip is the lowest clear local minimum from 390 to 750 nm, and its place is only rough.", "r²SCAN puts the filled d bands of Ag too high, so any transitions from them begin too low, in a true metal by some tenths of an eV.", "The lowest plasmon is taken as the first energy at which ε₁ rises through zero with an ε₂ under 2, or under 5 if that zero is sharp. The strongest peak of energy loss can lie far higher. Over 8 eV ε₁ often grazes zero, so the plasmon can be many eV wide, and another zero could have counted. Its energy hasn't been tested against measurement."], "structure": {"cell": {"a": 2.83, "b": 4.357, "c": 4.818}, "sites": [["Ag", "1a", 0, 0, 0], ["Zn", "1b", 0, 0.5, 0.3383], ["Zn", "1c", 0.5, 0, 0.4975], ["Zn", "1d", 0.5, 0.5, 0.8252]], "relaxed_in": "r²SCAN", "starting_structure": "a calculated one from the Alexandria database"}, "values": {"unscreened_plasma_energy_of_free_electrons_eV": 8.77, "least_unscreened_plasma_energy_over_polarisations_eV": 8.7, "polarisation_of_plasmon_and_onset": "none, as they are those of the mean ε", "lowest_plasmon_eV": 11.5, "interband_onset_eV": null, "reflectance_percent": {"450 nm": 75, "550 nm": 69, "633 nm": 63, "650 nm": 62}, "permittivity_at_633_nm": {"ε1": -5.9, "ε2": 30}, "dip_in_reflectance": {"wavelength_nm": 690, "reflectance_percent": 61}, "interband_ε2": {"0.5 eV": 27, "0.75 eV": 19, "1 eV": 19, "1.25 eV": 12, "1.5 eV": 12, "2 eV": 30, "3 eV": 13, "5 eV": 2.5}, "plasmonic_quality_−ε1/ε2_at_633_nm": 0.2, "colour_CIELAB": {"L*": 86, "a*": -1, "b*": -5, "C*": 5}, "sunlight_absorbed_by_an_opaque_piece_percent": 24, "daylight_through_a_10_nm_film_percent": 13, "width_of_hyperbolic_range_eV": 0.0, "absorption_of_a_small_sphere_in_water_um2_per_um3": {"400 to 700 nm": 8.8, "700 to 1350 nm": 4.0}, "mean_interband_ε2_from_800_to_2500_nm": 17}, "ground_state": {"method": "r²SCAN", "program": "dft", "energy_above_hull_meV_per_atom": 8, "magnetic_order": "none"}, "notes_on_the_results": {"notes": ["The free electrons' plasma energy is 8.77 eV (8.7 along a, 8.9 along b and 8.8 along c). With the transitions between bands, the lowest plasmon lies at 11.50 eV, where the mean ε₁ rises through zero and ε₂, with the free electrons' part, is 1.3.", "Up to 8 eV, the mean ε₂ of the transitions between bands has a local peak of 30 at 2.1 eV. It is already over 1 at 0.3 eV, the lowest energy that is looked at, so no onset is given. A clear window, in which it stays under 1 just above the plasmon, is looked for only where the plasmon lies under 5 eV.", "At 633 nm, depending on the polarisation, it reflects 64% along a, 67% along b and 59% along c, a contrast of 8 points.", "Between 0.5 and 5 eV, a small sphere of it in water absorbs with its most prominent peak at 1.60 eV, where its cross-section for each volume is 8.7 μm² per μm³ and ε is −4.7 + 15i for the polarisation that absorbs most. By 5 eV that cross-section has risen further, to 158. The sphere's plasmon needs ε₁ near −3.5 and a small ε₂."]}, "run_times": {"this_property": ["r²SCAN single point with independent-particle optics (4 atoms, 924 k-points, 462-point k-mesh for the optics, 47 bands, k·p interpolation between the k-points): 1.8 min on 4 vCPUs (Intel Xeon)."]}}